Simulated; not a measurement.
{"formula": "Tb2Ti3Si4", "space_group": "P4_12_12", "property": "orbital make-up of the electronic states", "method": {"name": "r²SCAN, with Löwdin's projections of the states", "program": "our DFT code", "known_error": "In our tests on 61 crystals, our DFT code and VASP agreed within 0.05 eV on a centre and 1 point on a share nine times in ten, but another choice of orbitals often changes a share by 10 to 60% of itself, and typically moves a centre by 0.1 eV, or by 0.3 for an early metal's d and 0.7 for a metal's p."}, "notes": ["Our DFT code projects the states on free atoms' orbitals, made orthogonal by Löwdin's method, and our own script averages over energy, so counts and shares are approximate.", "A shell's centre is the mean energy of the middle 80% of its filled states, over all its element's atoms, and its marks are the means around their 10% and 90% points. Its count includes its share of the bonds, so a formally empty shell has one too.", "Energies are from the Fermi level, and states are counted down to −17 eV. A shell may have gaps between its marks, so its centre is a mean and needn't be a level. Weight in a distant band can pull a mark far out, and the centre too.", "Densities of states are of both spins, and are converged to about 5%, except beside narrow peaks and in dips. Those at the Fermi level are averaged over about 0.1 eV, so beside a steep edge they take in its tail.", "The rest of the states lies in shells that aren't named, such as most elements' outer s, or in no orbital, as between the atoms. Most metals' empty p shells aren't projected on, so their neighbours' counts and shares take in part of that weight.", "The d shell of Tb is wide enough to take in part of the neighbours' states, so its weight in the filled states and at the Fermi level can be too high.", "The remaining notes are on the crystal's structure and ground state.", "Tb is calculated as trivalent, with its 4f electrons held in the core, so their moment and levels are left out. Its PAW file is pslibrary's, regenerated with an added f projector that was set by agreement with VASP.", "r²SCAN can give a metal moments that are too large, or that the real one lacks, and can choose the wrong order."], "structure": {"cell": {"a": 7.063, "c": 12.968}, "sites": [["Tb", "8b", 0.0009, 0.3402, 0.0338], ["Ti", "4a", 0.6717, 0.6717, 0], ["Ti", "8b", 0.0085, 0.1535, 0.6238], ["Si", "8b", 0.0476, 0.71, 0.9357], ["Si", "8b", 0.1292, 0.2038, 0.8157]], "relaxed_in": "r²SCAN", "starting_structure": "a measured one from the Crystallography Open Database"}, "values": {"filled_shells": {"Tb 5d": {"electrons_per_atom": 2.4, "centre_eV": -2.41, "lower_mark_eV": -7.2, "upper_mark_eV": -0.4}, "Ti 3d": {"electrons_per_atom": 2.9, "centre_eV": -1.46, "lower_mark_eV": -4.4, "upper_mark_eV": -0.2}, "Si 3p": {"electrons_per_atom": 3.0, "centre_eV": -2.7, "lower_mark_eV": -5.4, "upper_mark_eV": -1.2}}, "states_at_the_fermi_level_per_eV_per_atom": 0.61, "mean_states_per_eV_per_atom_in_ranges_from_the_fermi_level": {"−1.5 to 0 eV": 0.62, "−0.3 to 0 eV": 0.66, "0 to 0.3 eV": 0.58, "0 to 1.5 eV": 0.53}, "shares_at_the_fermi_level_percent": {"Ti 3d": 64, "Tb 5d": 22, "Si 3p": 8, "the rest": 6}, "states_at_the_fermi_level_per_eV_per_atom_of_its_element": {"Tb 5d": 0.6, "Ti 3d": 1.16, "Si 3p": 0.11}}, "ground_state": {"method": "r²SCAN", "program": "our DFT code", "energy_above_hull_meV_per_atom": 0, "magnetic_order_without_4f_moments": "ferromagnetic"}, "notes_on_the_results": {"notes": ["Within 1.5 eV of the Fermi level the density of states, per eV and atom and averaged over about 0.1 eV, is highest (0.96) at −0.40 eV. It stays above half of that from −0.93 to +0.53 eV. Within 1.5 eV of the Fermi level it is lowest (0.35) at +0.95 eV."]}, "run_times": {"this_property": ["Our DFT code, r²SCAN single point with density of states (36 atoms, 75 k-points, 500-point k-mesh for the density of states, spin-polarised): 7.2 min on 16 vCPUs (AMD EPYC)."]}}